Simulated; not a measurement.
{"formula": "ZnS", "space_group": "P3m1", "property": "orbital make-up of the electronic states", "method": {"name": "r²SCAN, with Löwdin's projections of the states", "program": "our DFT code", "known_error": "In our tests on 61 crystals, our DFT code and VASP agreed within 0.05 eV on a centre and 1 point on a share nine times in ten, but another choice of orbitals often changes a share by 10 to 60% of itself, and typically moves a centre by 0.1 eV, or by 0.3 for an early metal's d and 0.7 for a metal's p."}, "notes": ["Our DFT code projects the states on free atoms' orbitals, made orthogonal by Löwdin's method, and our own script averages over energy, so counts and shares are approximate.", "A shell's centre is the mean energy of the middle 80% of its filled states, over all its element's atoms, and its marks are the means around their 10% and 90% points. Its count includes its share of the bonds, so a formally empty shell has one too.", "In our tests against measurement (in arXiv:1505.05245 and arXiv:2007.11150), r²SCAN put the d states of Zn and Cd 1.6 to 3.2 eV too high.", "Energies are from the valence-band top, and states are counted down to −17 eV. A shell may have gaps between its marks, so its centre is a mean and needn't be a level. Weight in a distant band can pull a mark far out, and the centre too.", "The shares of the highest filled and the lowest empty state are means over any states that are degenerate with them. Those within 0.3 eV can differ, since a flatter band nearby can outweigh that state.", "The remaining notes are on the crystal's structure and ground state.", "The gap in r²SCAN is typically 20 to 30% too narrow, by our tests."], "caution": "Some of these results are doubtful; see the notes after them.", "structure": {"cell": {"a": 3.81, "c": 62.276}, "sites": [["Zn", "1a", 0, 0, 0], ["Zn", "1a", 0, 0, 0.1001], ["Zn", "1a", 0, 0, 0.25], ["Zn", "1a", 0, 0, 0.4], ["Zn", "1a", 0, 0, 0.55], ["Zn", "1a", 0, 0, 0.6999], ["Zn", "1a", 0, 0, 0.8], ["Zn", "1b", "1/3", "2/3", 0.05], ["Zn", "1b", "1/3", "2/3", 0.2], ["Zn", "1b", "1/3", "2/3", 0.35], ["Zn", "1b", "1/3", "2/3", 0.4501], ["Zn", "1b", "1/3", "2/3", 0.6], ["Zn", "1b", "1/3", "2/3", 0.75], ["Zn", "1b", "1/3", "2/3", 0.9], ["Zn", "1c", "2/3", "1/3", 0.1501], ["Zn", "1c", "2/3", "1/3", 0.3], ["Zn", "1c", "2/3", "1/3", 0.5], ["Zn", "1c", "2/3", "1/3", 0.65], ["Zn", "1c", "2/3", "1/3", 0.85], ["Zn", "1c", "2/3", "1/3", 0.95], ["S", "1a", 0, 0, 0.0375], ["S", "1a", 0, 0, 0.1376], ["S", "1a", 0, 0, 0.2875], ["S", "1a", 0, 0, 0.4375], ["S", "1a", 0, 0, 0.5875], ["S", "1a", 0, 0, 0.7374], ["S", "1a", 0, 0, 0.8375], ["S", "1b", "1/3", "2/3", 0.0876], ["S", "1b", "1/3", "2/3", 0.2375], ["S", "1b", "1/3", "2/3", 0.3874], ["S", "1b", "1/3", "2/3", 0.4875], ["S", "1b", "1/3", "2/3", 0.6375], ["S", "1b", "1/3", "2/3", 0.7875], ["S", "1b", "1/3", "2/3", 0.9375], ["S", "1c", "2/3", "1/3", 0.1875], ["S", "1c", "2/3", "1/3", 0.3375], ["S", "1c", "2/3", "1/3", 0.5375], ["S", "1c", "2/3", "1/3", 0.6874], ["S", "1c", "2/3", "1/3", 0.8874], ["S", "1c", "2/3", "1/3", 0.9875]], "relaxed_in": "r²SCAN", "starting_structure": "a calculated one from the Materials Project"}, "values": {"filled_shells": {"Zn 3d": {"electrons_per_atom": 10.0, "centre_eV": -6.13, "lower_mark_eV": -6.5, "upper_mark_eV": -5.2}, "S 3p": {"electrons_per_atom": 5.2, "centre_eV": -2.62, "lower_mark_eV": -5.8, "upper_mark_eV": -0.8}}, "shares_within_0.3_eV_of_the_valence_band_top_percent": {"S 3p": 88, "Zn 3d": 10, "the rest": 2}, "shares_within_0.3_eV_of_the_conduction_band_bottom_percent": {"S 3p": 5, "the rest": 95}, "shares_of_the_highest_filled_state_percent": {"S 3p": 89, "Zn 3d": 10, "the rest": 1}, "shares_of_the_lowest_empty_state_percent": {"the rest": 100}}, "ground_state": {"method": "r²SCAN", "program": "our DFT code", "energy_above_hull_meV_per_atom": 0, "magnetic_order": "none"}, "notes_on_the_results": {"notes": ["The rest of the states lies in shells that aren't named, such as most elements' outer s, or in no orbital, as between the atoms. At the conduction-band bottom it is so large that the named shells are a poor description. Most metals' empty p shells aren't projected on, so their neighbours' counts and shares take in part of that weight."]}, "run_times": {"this_property": ["Our DFT code, r²SCAN single point with density of states (40 atoms, 192 k-points, 867-point k-mesh for the density of states): 6.8 min on 16 vCPUs (AMD EPYC)."]}}